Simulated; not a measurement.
{"formula": "MnRuRhZn", "space_group": "F-43m", "property": "relaxed structure and formation energy", "method": {"name": "r²SCAN", "program": "dft", "known_error": "On magnetic metals in our tests, it missed measured formation enthalpies by 0.08 eV per atom and volumes by 2% on average. Its competing phases and elements may have used any of our builds. Put on one zero, their energies agreed within 0.13 meV per atom in nine of ten, but about one magnetic run in fifty ended in another state."}, "notes": ["A learned potential took the relaxation's first steps, and DFT finished it. No distortion of lower symmetry was looked for, except any that an order of spins or orbitals brings, so the crystal may be unstable against one.", "The hull is built from a list of measured and predicted phases of these elements, in the same method. Most of those were relaxed by a learned potential and then loosely by DFT, which in a few left the potential's cell as it was.", "In our tests the cohesive energies of 22 transition metals missed by 0.4 eV per atom on average, and a compound carries its elements' errors in proportion.", "The states at the Fermi level are averaged over about 0.1 eV.", "Our list of phases has no other structure of this formula, so none was compared.", "r²SCAN can give a metal moments that are too large, or that the real one lacks, and can choose the wrong order."], "values": {"formation_energy_eV_per_atom": -0.244, "energy_above_hull_meV_per_atom": 63, "cohesive_energy_eV_per_atom": 4.35, "band_gap_eV": 0.0, "states_at_fermi_level_per_eV_per_atom": 0.56, "unenhanced_sommerfeld_coefficient_mJ_per_K2_per_mol_of_atoms": 1.31, "density_g_per_cm3": 10.15, "volume_Å3_per_atom": 13.26, "magnetic_order": "antiferromagnetic", "kind_of_order_is_decided_in_this_method": true, "net_moment_μB_per_formula_unit": 0.0, "dimensions_of_bonding": 3, "is_polar": false, "nearest_neighbours_Å": {"Mn–Rh": 2.58, "Mn–Ru": 2.58, "Ru–Zn": 2.58}, "neighbours": {"Mn": "4 Ru at 2.58 Å, 4 Rh at 2.58 Å and 6 Zn at 2.98 Å", "Ru": "4 Zn at 2.58 Å, 4 Mn at 2.58 Å and 6 Rh at 2.98 Å", "Rh": "4 Mn at 2.58 Å, 4 Zn at 2.58 Å and 6 Ru at 2.98 Å", "Zn": "4 Ru at 2.58 Å, 4 Rh at 2.58 Å and 6 Mn at 2.98 Å"}, "lowest_mixture_of_other_formulas": [{"formula": "Mn2Rh", "space_group": "Cmcm", "share_of_atoms": 0.357, "formation_energy_eV_per_atom": -0.39, "structure_is_from": "Alexandria"}, {"formula": "Rh2Zn5", "space_group": "Pbam", "share_of_atoms": 0.25, "formation_energy_eV_per_atom": -0.411, "structure_is_by_analogy": true}, {"formula": "Ru", "share_of_atoms": 0.25}, {"formula": "MnRh5Zn6", "space_group": "Immm", "share_of_atoms": 0.143, "formation_energy_eV_per_atom": -0.454, "structure_is_from": "Alexandria"}], "energy_above_that_mixture_meV_per_atom": 63}, "structure": {"cell": {"a": 5.964}, "sites": [["Mn", "4a", 0, 0, 0], ["Ru", "4c", 0.25, 0.25, 0.25], ["Rh", "4d", 0.75, 0.75, 0.75], ["Zn", "4b", 0.5, 0.5, 0.5]], "relaxed_in": "r²SCAN", "before_relaxation": {"source": "a calculated one from the Alexandria database", "space_group": "F-43m", "cell": {"a": 6}, "sites": [["Mn", "4a", 0, 0, 0], ["Ru", "4c", 0.25, 0.25, 0.25], ["Rh", "4d", 0.75, 0.75, 0.75], ["Zn", "4b", 0.5, 0.5, 0.5]]}}, "notes_on_the_results": {"notes": ["The formation energy is relative to antiferromagnetic δ-Mn (lower in r²SCAN than its usual form), hcp Ru, fcc Rh and hcp Zn."]}, "run_times": {"relaxation_and_ground_state": ["The learned potential PET-OMat, first guess at the structure, which DFT may not use (4 atoms): 8 s on 4 vCPUs (AMD EPYC).", "r²SCAN single point, 2 runs (4 atoms, spin-polarised): 10 s (9×9×9 k-mesh, light settings) and 11 s (6×6×6 k-mesh) on 4 vCPUs (AMD EPYC).", "r²SCAN relaxation (4 atoms, 9×9×9 k-mesh, spin-polarised, 5 steps): 18 s on 4 vCPUs (AMD EPYC).", "r²SCAN relaxation, 2 runs (spin-polarised, 4 steps): 10 s (4 atoms, 16×16×16 k-mesh) and 12 s (8 atoms, 392 k-points) on 16 vCPUs (AMD EPYC).", "r²SCAN single point, 7 runs (spin-polarised): from 7 s (4 atoms, 9×9×9 k-mesh, light settings) to 33 s (8 atoms, 864 k-points) on 4 vCPUs (AMD EPYC), summing to 2.1 min.", "r²SCAN single point with band energies (8 atoms, 864 k-points, bands at 213 k-points, spin-polarised): 18 s on 16 vCPUs (AMD EPYC).", "Together these used 22 vCPU-minutes."]}}